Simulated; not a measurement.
{"formula": "Sc5As4Se", "space_group": "Immm", "property": "phonon-limited electrical resistivity", "method": {"name": "Harmonic phonons and their coupling to the electrons by linear response in r²SCAN, without spin–orbit coupling, and then the Boltzmann equation, whose result our own script scales to the converged plasma energy", "program": "dft", "known_error": "In our tests it gave 0.35 to 1.6 times the measured resistivities of 37 compounds, and typically 0.85 times."}, "notes": ["The mesh of phonons stands for a supercell 12 Å wide. The electrons' smearing of 0.4 eV, with which the phonons were calculated, can hide a weak charge-density wave. For the sums over the Fermi surface, the phonons and their coupling were interpolated onto a much denser mesh.", "The resistivity that is given without an axis is the inverse of the conductivity's mean over directions, the mean free path is a mean too, and the plasma energy a root mean square.", "In our tests on 20 superconductors, λ in r²SCAN was typically 1.5 times the value inferred from experiment."], "values": {"resistivity_300K_microohm_cm": 18, "resistivity_by_axis_300K_microohm_cm": {"a": 18, "b": 16, "c": 21}, "resistivity_rise_300K_percent_per_K": 0.39, "resistivity_77K_microohm_cm": 1.8, "resistivity_of_8nm_wire_along_best_of_three_axes_300K_microohm_cm": 34, "current_weighted_mean_free_path_300K_nm": 17, "drude_lifetime_300K_fs": 25, "electronic_thermal_conductivity_by_wiedemann_franz_300K_W_per_m_K": 41, "plasma_energy_eV": 3.3, "plasma_energy_by_axis_eV": {"a": 3.4, "b": 3.6, "c": 3.0}, "root_mean_square_fermi_speed_1e6_m_per_s": 0.65, "states_of_both_spins_at_fermi_level_per_eV_per_atom": 0.21, "electron_phonon_coupling_lambda": 0.15, "transport_electron_phonon_coupling": 0.18, "phonon_energy_below_which_half_of_the_transport_coupling_lies_meV": 28, "phonon_energy_below_which_half_of_the_resistivity_at_77K_lies_meV": 22}, "structure": {"cell": {"a": 3.871, "b": 5.467, "c": 19.35}, "sites": [["Sc", "2a", 0, 0, 0], ["Sc", "4i", 0, 0, 0.1993], ["Sc", "4i", 0, 0, 0.395], ["As", "4j", 0.5, 0, 0.0991], ["As", "4j", 0.5, 0, 0.2995], ["Se", "2d", 0.5, 0, 0.5]], "relaxed_in": "r²SCAN", "starting_structure": "a calculated one from the Alexandria database"}, "ground_state": {"method": "r²SCAN", "program": "dft", "energy_above_hull_meV_per_atom": 3, "magnetic_order": "none"}, "notes_on_the_results": {"notes": ["In μΩ cm, the resistivity is 1207 times the transport coupling, λ_tr, over the square of the plasma energy in eV, times 0.92 for how fully 300 K excites the phonons, and times 0.97 for the rest: the current favours the states that scatter least, and the bands change within kT of the Fermi level. The rise with temperature and the value at 77 K are by Ziman's formula, which at 77 K lay 10 to 80% above the full Boltzmann equation in our tests.", "The wire is a square one along b, the best of three directions at right angles, whose walls scatter every electron diffusely. Wires in other directions may differ: in our two tests on cubic metals, they gave up to 7% more in NiAl, and about twice as much in ReO₃.", "The mean free path isn't scaled to the converged plasma energy, and its convergence with the mesh for the Fermi surface wasn't checked. With an eighth of the points on the mesh for the Fermi surface, the resistivity comes out 1% lower, and the wire's differs by under 1%. The full mesh's density of states is within 3% of the converged one. The phonons' own mesh wasn't refined. The phonons were calculated directly at none of the wavevectors that would double the primitive cell, so an instability there could be missed."]}, "run_times": {"this_property": ["r²SCAN single point, 2 runs (10 atoms): 7 s (48 k-points) and 22 s (480 k-points) on 4 vCPUs (Intel Xeon).", "r²SCAN relaxation (10 atoms, 240 k-points, 2 steps): 6 s on 16 vCPUs (AMD EPYC).", "r²SCAN DFPT electron–phonon coupling with its ground state, Boltzmann resistivity and Eliashberg equations (10 atoms, 243 k-points, 9-point q-mesh, 4,608-point fine k- and q-mesh): 25 min on 60 vCPUs (AMD EPYC).", "Together these used 25 vCPU-hours."]}}